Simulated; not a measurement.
{"formula": "Sr16V8O31", "space_group": "P1", "property": "Bader charges", "method": {"name": "r²SCAN+U (U = 1 eV on V), with Bader's analysis of the density", "program": "our DFT code", "known_error": "In our tests on over 100 crystals, our DFT code's and VASP's mean charges of an element differed by 0.01 e in the median, and by about 0.3 e at most, in perchlorates, where our DFT code's match a calculation with all the electrons."}, "notes": ["Sites are numbered by element in the order of the structure's list, and are given only where an element's atoms differ by 0.05 e or more.", "A Bader charge is not an oxidation state: in a salt it's usually smaller, and in an alloy it also counts how the atoms share the space.", "Our own script averages the atoms' charges, and gives any maximum of the density on a bond between two like atoms of a non-metal or metalloid to those atoms.", "The remaining notes are on the crystal's structure and ground state.", "In our tests on oxides, the gap in r²SCAN with a U missed measured ones by 0.5 eV on average, and was about as often too wide as too narrow.", "r²SCAN+U can choose the wrong magnetic order, or give one to a crystal that really has none.", "With a U, an order of the d orbitals can distort a crystal far more than it really does."], "caution": "The crystal's structure or ground state is in some doubt; see the notes after the results.", "structure": {"cell": {"a": 6.853, "b": 10.904, "c": 11.659, "alpha": 62.24, "beta": 77.63, "gamma": 89.97}, "sites": [["Sr", "1a", 0, 0, 0], ["Sr", "1a", 0.0011, 0.4966, 0.9991], ["Sr", "1a", 0.1899, 0.0585, 0.3896], ["Sr", "1a", 0.1935, 0.5638, 0.3854], ["Sr", "1a", 0.2338, 0.3657, 0.7576], ["Sr", "1a", 0.2589, 0.8848, 0.745], ["Sr", "1a", 0.4335, 0.4257, 0.1477], ["Sr", "1a", 0.4354, 0.9287, 0.144], ["Sr", "1a", 0.5043, 0.2464, 0.4979], ["Sr", "1a", 0.5091, 0.7691, 0.4869], ["Sr", "1a", 0.6794, 0.2905, 0.9037], ["Sr", "1a", 0.6925, 0.8132, 0.8878], ["Sr", "1a", 0.7544, 0.1295, 0.2463], ["Sr", "1a", 0.7634, 0.6342, 0.2371], ["Sr", "1a", 0.936, 0.1745, 0.6407], ["Sr", "1a", 0.957, 0.6945, 0.6329], ["V", "1a", 0.2216, 0.2158, 0.0698], ["V", "1a", 0.222, 0.7164, 0.0695], ["V", "1a", 0.4682, 0.0909, 0.821], ["V", "1a", 0.4694, 0.5956, 0.8241], ["V", "1a", 0.7236, 0.4638, 0.5641], ["V", "1a", 0.7237, 0.9696, 0.5675], ["V", "1a", 0.9701, 0.8437, 0.3181], ["V", "1a", 0.9727, 0.3427, 0.3169], ["O", "1a", 0.0893, 0.0218, 0.2009], ["O", "1a", 0.0933, 0.7777, 0.1953], ["O", "1a", 0.103, 0.2779, 0.1879], ["O", "1a", 0.1028, 0.5347, 0.188], ["O", "1a", 0.2098, 0.801, 0.4005], ["O", "1a", 0.2156, 0.3123, 0.397], ["O", "1a", 0.2283, 0.1316, 0.7392], ["O", "1a", 0.2735, 0.6195, 0.7279], ["O", "1a", 0.3338, 0.15, 0.9539], ["O", "1a", 0.3413, 0.8985, 0.9463], ["O", "1a", 0.3518, 0.4038, 0.9371], ["O", "1a", 0.3545, 0.6518, 0.9423], ["O", "1a", 0.46, 0.175, 0.1512], ["O", "1a", 0.4598, 0.6758, 0.1508], ["O", "1a", 0.4827, 0.0111, 0.4878], ["O", "1a", 0.4832, 0.5152, 0.5204], ["O", "1a", 0.5902, 0.2831, 0.6979], ["O", "1a", 0.602, 0.0264, 0.6895], ["O", "1a", 0.6025, 0.7757, 0.6899], ["O", "1a", 0.7068, 0.0483, 0.9], ["O", "1a", 0.7127, 0.5455, 0.8688], ["O", "1a", 0.7298, 0.8805, 0.2409], ["O", "1a", 0.7385, 0.3891, 0.2315], ["O", "1a", 0.8423, 0.4129, 0.4432], ["O", "1a", 0.8454, 0.6615, 0.4461], ["O", "1a", 0.8464, 0.9102, 0.4453], ["O", "1a", 0.85, 0.1584, 0.4422], ["O", "1a", 0.9159, 0.4423, 0.6594], ["O", "1a", 0.9666, 0.9278, 0.649], ["O", "1a", 0.9773, 0.2557, 0.9899], ["O", "1a", 0.9834, 0.7516, 0.9863]], "relaxed_in": "r²SCAN+U (U = 1 eV on V)", "starting_structure": "a calculated one from the Materials Project"}, "values": {"mean_charges_e": {"Sr": 1.58, "V": 2.1, "O": -1.36}, "charges_of_unlike_sites_e": {"V1": 2.14, "V2": 2.16, "V3": 1.98, "V4": 2.1, "V5": 2.1, "V6": 2.16, "V7": 2.17, "V8": 1.99, "O1": -1.28, "O2": -1.32, "O3": -1.3, "O4": -1.31, "O5": -1.42, "O6": -1.45, "O7": -1.44, "O8": -1.35, "O9": -1.3, "O10": -1.31, "O11": -1.34, "O12": -1.27, "O13": -1.42, "O14": -1.42, "O15": -1.42, "O16": -1.33, "O17": -1.34, "O18": -1.31, "O19": -1.33, "O20": -1.43, "O21": -1.35, "O22": -1.41, "O23": -1.44, "O24": -1.28, "O25": -1.32, "O26": -1.3, "O27": -1.33, "O28": -1.34, "O29": -1.43, "O30": -1.43, "O31": -1.42}, "mean_basin_volumes_Å3": {"Sr": 16.4, "V": 7.2, "O": 13.8}}, "ground_state": {"method": "r²SCAN+U", "program": "our DFT code", "energy_above_hull_meV_per_atom": 0, "magnetic_order": "ferrimagnetic", "kind_of_order_is_decided_in_this_method": false}, "notes_on_the_results": {"notes": ["The remaining notes are on the crystal's structure and ground state.", "The crystal's relaxation began in space group P-1 with 55 atoms in the primitive cell, and didn't keep that symmetry.", "The magnetic order is undecided, since the runs disagree on how the lowest states rank.", "Against the structure on which the magnetic orders were first compared, the lowest one's relaxation shifts atoms by up to 0.07 Å."]}, "run_times": {"this_property": ["Our DFT code, r²SCAN+U single point with Bader charges (55 atoms, 72 k-points, spin-polarised): 12 min on 16 vCPUs (AMD EPYC)."]}}